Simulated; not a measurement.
{"formula": "Mg3PdPt2Ga3", "space_group": "P-62m", "property": "relaxed structure and formation energy", "method": {"name": "r²SCAN", "program": "our DFT code", "known_error": "On alloys and other crystals with few anions or none in our tests, it missed measured formation enthalpies by 0.05 eV per atom and volumes by 1.5% on average. Its competing phases and elements may have used any of our builds. Put on one zero, their energies agreed within 0.13 meV per atom in nine of ten, but about one magnetic run in fifty ended in another state."}, "notes": ["A learned potential took the relaxation's first steps, and DFT finished it. No distortion of lower symmetry was looked for, except any that an order of spins or orbitals brings, so the crystal may be unstable against one.", "The values with spin–orbit coupling rest on a further run, with no atom moved. All the others leave it out. In our tests on six compounds, our DFT code and VASP differed by 0.01 eV per atom on average in the coupling's effect on the formation energy.", "The hull is built from a list of measured and predicted phases of these elements, in the same method. Most of those were relaxed by a learned potential and then loosely by DFT, which in a few left the potential's cell as it was.", "In our tests the cohesive energies of 22 transition metals missed by 0.4 eV per atom on average, and a compound carries its elements' errors in proportion.", "The states at the Fermi level are averaged over about 0.1 eV.", "Our list of phases has no other structure of this formula, so none was compared."], "caution": "Some of these results are doubtful; see the notes after them.", "structure": {"cell": {"a": 7.222, "c": 3.255}, "sites": [["Mg", "3f", 0.386, 0, 0], ["Pd", "1a", 0, 0, 0], ["Pt", "2d", "1/3", "2/3", 0.5], ["Ga", "3g", 0.7172, 0, 0.5]], "relaxed_in": "r²SCAN", "before_relaxation": {"source": "a calculated one from the Open Quantum Materials Database", "space_group": "P-62m", "cell": {"a": 6.86, "c": 3.822}, "sites": [["Mg", "3f", 0.4085, 0, 0], ["Pd", "1a", 0, 0, 0], ["Pt", "2d", "1/3", "2/3", 0.5], ["Ga", "3g", 0.7402, 0, 0.5]]}}, "values": {"formation_energy_eV_per_atom": -0.687, "energy_above_hull_meV_per_atom": 34, "cohesive_energy_eV_per_atom": 3.92, "band_gap_eV": 0.0, "states_at_fermi_level_per_eV_per_atom": 0.31, "unenhanced_sommerfeld_coefficient_mJ_per_K2_per_mol_of_atoms": 0.73, "density_g_per_cm3": 8.8, "volume_Å3_per_atom": 16.34, "magnetic_order": "none", "formation_energy_with_spin_orbit_eV_per_atom": -0.67, "band_gap_with_spin_orbit_eV": 0.0, "states_at_fermi_level_with_spin_orbit_per_eV_per_atom": 0.31, "dimensions_of_bonding": 3, "is_polar": false, "nearest_neighbours_Å": {"Pd–Ga": 2.61, "Pt–Ga": 2.61, "Mg–Pt": 2.77}, "neighbours": {"Mg": "4 Pt at 2.77 Å, 1 Pd at 2.79 Å, 6 Ga (2 at 2.89 and 4 at 2.98 Å) and 2 Mg at 3.25 Å", "Pd": "6 Ga at 2.61 Å and 3 Mg at 2.79 Å", "Pt": "3 Ga at 2.61 Å, 6 Mg at 2.77 Å and 2 Pt at 3.25 Å", "Ga": "2 Pt at 2.61 Å, 2 Pd at 2.61 Å, 6 Mg (2 at 2.89 and 4 at 2.98 Å) and 2 Ga at 3.25 Å"}, "shortest_distances_of_other_pairs_Å": {"Pd–Pd": 3.25}, "lowest_mixture_of_other_formulas": [{"formula": "Mg2PtGa", "space_group": "P6_3/mmc", "share_of_atoms": 0.444, "formation_energy_eV_per_atom": -0.709, "structure_is_from": "OQMD"}, {"formula": "MgPtGa", "space_group": "Pnma", "share_of_atoms": 0.333, "formation_energy_eV_per_atom": -0.782, "structure_is_by_analogy": true}, {"formula": "PdGa", "space_group": "P2_13", "share_of_atoms": 0.222, "formation_energy_eV_per_atom": -0.656, "structure_is_from": "the Materials Project"}], "energy_above_that_mixture_meV_per_atom": 34}, "notes_on_the_results": {"notes": ["The crystal's relaxation moved far from the starting structure.", "The formation energy is relative to hcp Mg, fcc Pd (ferromagnetic in r²SCAN, unlike the real metal; the moments lower that metal by about 10 meV per Pd atom), fcc Pt and α-Ga.", "No lower state came from starting with parallel or opposed spins."]}, "run_times": {"relaxation_and_ground_state": ["The learned potential PET-MAD, first guess at the structure, which DFT may not use (9 atoms): 15 s on 4 vCPUs (Intel Xeon).", "Our DFT code, r²SCAN single point, 11 runs: from 9 s (9 atoms, 275 k-points, light settings) to 34 s (18 atoms, 150 k-points, spin-polarised, light settings) on 4 vCPUs, summing to 3.3 min.", "Our DFT code, r²SCAN single point (18 atoms, 198 k-points, spin-polarised, light settings): 27 s on 16 vCPUs (AMD EPYC).", "Our DFT code, r²SCAN relaxation, 2 runs (9 atoms): 44 s (297 k-points, 12 steps) and 62 s (360 k-points, 9 steps) on 4 vCPUs (AMD EPYC).", "Our DFT code, r²SCAN relaxation (9 atoms, 735 k-points, 5 steps): 14 s on 16 vCPUs (AMD EPYC).", "Our DFT code, r²SCAN single point with band energies (9 atoms, 432 k-points, bands at 144 k-points): 11 s on 16 vCPUs (AMD EPYC).", "Our DFT code, r²SCAN single point with density of states (9 atoms, 144 k-points, 1,152-point k-mesh for the density of states): 19 s on 4 vCPUs (AMD EPYC).", "Our DFT code, r²SCAN+SOC single point with density of states (9 atoms, 144 k-points, 1,152-point k-mesh for the density of states): 21 s on 16 vCPUs (AMD EPYC).", "Together these used 42 vCPU-minutes."]}}